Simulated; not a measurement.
{"formula": "Sr2HfO4", "space_group": "I4/mmm", "property": "point defect", "of": {"defect": "F on O's site", "site": ["O", "4e", 0, 0, 0.1643]}, "method": {"name": "HSE06 supercell at one k-point, with the atoms held where r²SCAN left them after a search in PBEsol, and corrected for its size", "program": "VASP 6.6.1, with our DFT code for the band gap and the permittivities, and pydefect 0.10.1 for the correction"}, "notes": ["Charges from +1 to −1 were calculated, in a supercell of 63 atoms whose images lie 10.8 Å apart. There, at one mean-value k-point, away from Γ, VASP relaxed eleven defect structures with PBEsol, and then, with r²SCAN, the best at each charge that the defect held. A relaxation stops, often at its first step in the second functional, once it is predicted to gain under 4 meV more in the first or 8 meV in the second, and that gain is counted. One that runs out of steps may have up to 50 meV left. The size correction (after Kumagai and Oba) uses a static permittivity of 16 to 92 by axis. Of two sites it is on the one that is lowest at a charge of +1, by 0.85 eV in PBEsol. Its other charges were started only there, and on another site its levels may differ.", "VASP then ran HSE06 on three of the defect's structures and on the perfect cell, with the atoms held. Those are the states that were stable in r²SCAN or might become so, and the hybrid hasn't tested any other charge. The valence-band top is the perfect cell's highest level, moved by r²SCAN's step from its k-point to the true top, and the gap of 5.3 eV is HSE06's by our DFT code. These values leave out spin–orbit coupling, which hardly changes the ground state's gap.", "The remaining notes are on the crystal's structure and ground state.", "The gap in r²SCAN is typically 20 to 30% too narrow, by our tests."], "caution": "Some of these results are doubtful; see the notes after them.", "values": {"host_band_gap_eV": 5.27, "stable_charges": [1, -1], "transition_levels": [{"charges": "+1/-1", "above_valence_band_eV": 4.66, "below_conduction_band_eV": 0.6}]}, "structure": {"cell": {"a": 4.09, "c": 12.745}, "sites": [["Sr", "4e", 0, 0, 0.3526], ["Hf", "2a", 0, 0, 0], ["O", "4c", 0, 0.5, 0], ["O", "4e", 0, 0, 0.1643]], "relaxed_in": "r²SCAN", "starting_structure": "a calculated one from the Materials Project"}, "ground_state": {"method": "r²SCAN", "program": "our DFT code", "energy_above_hull_meV_per_atom": 25, "magnetic_order": "none"}, "notes_on_the_results": {"notes": ["The perfect crystal gains by a distortion that a defect or a carrier set off in another calculation, so it is probably unstable at 0 K, and these numbers are for the undistorted form.", "As the Fermi level rises through the gap, the defect's charge goes from +1 to −1. (+1/−1) lies 4.66 eV above the valence-band top and 0.60 eV below the conduction-band bottom. It takes more than one electron at once (negative U), and there the charge 0 lies 0.27 eV higher.", "Counting from the valence-band top, the study from r²SCAN's energies, in the same gap, has (+1/−1) at 4.67 eV.", "At a charge of +1, it has 1 Hf at 2.25 Å and 1 Sr at 2.39 Å, where O had 1 Hf at 2.09 Å and 1 Sr at 2.40 Å. At a charge of −1, it has 4 Sr at 2.41 to 2.45 Å and 4 O at 2.78 to 2.90 Å, where O had 1 Hf at 2.09 Å, 1 Sr at 2.40 Å and 1 O at 2.93 Å (of which 1 Hf is now 3.76 Å away), and lies 2.3 Å off the site.", "At a charge of −1 it has moved so far that it is really an interstitial beside a vacancy. Only the nearest neighbours are listed, so longer bonds may be left out.", "HSE06 often makes so wide a gap too narrow, by a few tenths of an eV or, in the widest, by over 2 eV, so levels may lie further from one edge or both than is given, and one just inside the true gap may be missed.", "The remaining notes are on the crystal's structure and ground state.", "Another structure of this formula, one from the Materials Project in space group P4_2/ncm, lies 13 meV per atom below the crystal."], "on_the_method": {"known_error": "Twenty donors' levels were 0.13 eV from measured ones on average, but the eight deeper than 0.1 eV were 0.3 off and the worst 1.2."}}, "run_times": {"this_property": ["Our DFT code, r²SCAN single point (7 atoms, 100 k-points): 8 s on 4 vCPUs (AMD EPYC).", "Our DFT code, HSE06 single point with band energies (7 atoms, 75 k-points, bands at 3 k-points): 24 s on 16 vCPUs (AMD EPYC).", "Our DFT code, r²SCAN single point with band energies (7 atoms, 243 k-points, bands at 4 k-points): 8 s on 4 vCPUs (AMD EPYC).", "Our DFT code, r²SCAN DFPT Γ-point phonons, permittivity and Born charges with their ground state (7 atoms, 100 k-points, further k-points of its own for the field's response): 38 s on 4 vCPUs (AMD EPYC).", "pydefect, finite-size charge corrections, 13 runs: 2 to 3 s each on 4 vCPUs, summing to 34 s.", "Its runs, timed or not, include those on the perfect crystal, and the semilocal search for the defect's structures."]}}